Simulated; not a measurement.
{"formula": "YMg14Mn", "space_group": "P-6m2", "property": "magnetocrystalline anisotropy and orbital moments", "method": {"name": "r²SCAN with spin–orbit coupling, in the projected form, by second variation, summed by tetrahedra", "program": "dft", "known_error": "On 20 ferromagnetic metals in our tests, given their measured structures and orders, it had the measured easy direction for 16 and the anisotropy constant within a factor of two for 10, but another order can reverse its sign. r²SCAN has no unique form for spins that can tilt. On 60 random magnets with small cells, in the DFT code but with smearing, older PAW data and coarser k-meshes, the spin–orbit part in its multicollinear form, which we trust less, differed from the projected form's by a median of 21%, and had the other sign for 6. In the projected form, second variation came within 10% of self-consistent runs for 56 of the 58 of those that had both."}, "notes": ["These values belong to the calculated collinear order, which may well not be the real one, and another order would have others.", "The anisotropy is for 0 K, and includes the dipolar energy. We haven't tested the orbital moments against measurements.", "An element's sites are numbered as they come in the structure.", "The remaining notes are on the crystal's structure and ground state.", "r²SCAN can give a metal moments that are too large, or that the real one lacks, and can choose the wrong order."], "caution": "Some of these results are doubtful; see the notes after them.", "values": {"anisotropy_constant_MJ_per_m3": 0.0032, "anisotropy_energy_meV_per_magnetic_atom": 0.0074, "easy_axis": "c", "direction_is_clear_of_the_k_point_error": false, "spin_magnetisation_T": 0.15, "orbital_moments_μB": {"spins along c": {"Y": -0.003, "Mn": 0.014}, "spins along a": {"Y": -0.005, "Mn": 0.013}}}, "structure": {"cell": {"a": 6.447, "c": 10.204}, "sites": [["Y", "1a", 0, 0, 0], ["Mg", "2h", "1/3", "2/3", 0.2402], ["Mg", "3j", 0.5065, 0.4935, 0], ["Mg", "3k", 0.4977, 0.5023, 0.5], ["Mg", "6n", 0.8353, 0.1647, 0.2597], ["Mn", "1b", 0, 0, 0.5]], "relaxed_in": "r²SCAN", "starting_structure": "a calculated one from the Alexandria database"}, "ground_state": {"method": "r²SCAN", "program": "dft", "energy_above_hull_meV_per_atom": 55, "magnetic_order": "ferromagnetic", "kind_of_order_is_decided_in_this_method": false}, "notes_on_the_results": {"notes": ["Spin–orbit coupling is added to the collinear state by second variation. In r²SCAN the spin moments within atomic spheres are Y 0.15, Mg3 −0.04, Mn 4.40 μB.", "The easy axis comes out as c. Spins at right angles to it, along a, cost 0.0074 meV per magnetic atom more, so K = 0.0032 MJ/m³, to within about 0.0082 from the k-points and how they are summed. K is too near its error, so which direction is easier isn't settled.", "In meV per magnetic atom, the energy along a less that along c is made of +0.0127 from spin–orbit coupling in second variation with smearing, +0.0005 from removing the smearing and −0.0059 from the dipolar fields between the atoms (without a sample's shape). Half the change in each element's spin–orbit energy is Y +0.0027, Mg +0.0005, Mn +0.0095. That splits what two elements cause together equally between them, and would add up to the first part if second order were exact.", "Orbital moments are means over a site's atoms, projected on orthogonalised (Löwdin) atomic orbitals, in second variation, and positive where parallel to the atom's spin.", "The anisotropy field 2|K|/M would be 0.054 T and the hardness 0.42, but no field, magnetic hardness or energy product is given as a value, since K's sign isn't settled.", "The dipolar part is summed over the spin density of the run without spin–orbit coupling. It leaves out each atom's field on itself, taking an atom to be all the points that lie nearest to it. With touching spheres as the atoms, it would be −0.0061 meV per magnetic atom, in place of −0.0059.", "In its projected form, r²SCAN sees the spin density only along the direction that is being tested, so a tilt of the spins away from that direction has no exchange field.", "The finest k-mesh has 1,152 points. The directions' energies are summed on it by tetrahedra, which have no smearing but converge more slowly with the k-mesh. The density, the spin and orbital moments and the elements' shares have a Gaussian smearing of 0.1 eV. The PAW data and the cutoff, of 528 eV, are the defaults of the DFT code.", "The remaining notes are on the crystal's structure and ground state.", "Another structure of this formula, one from the Materials Project in space group Amm2, lies 6 meV per atom below the crystal.", "The magnetic order is undecided, since the lowest states are too close to rank with confidence."]}, "run_times": {"this_property": ["r²SCAN single point (16 atoms, 144 k-points, spin-polarised): 33 s on 4 vCPUs (Intel Xeon).", "NumPy and SciPy, dipolar sum over the spin density: 12 s on 4 vCPUs (Intel Xeon).", "r²SCAN single point with force-theorem magnetic anisotropy, continued from the converged state (16 atoms, 144 k-points, 1,152-point k-mesh for the non-self-consistent bands, spin-polarised): 4.0 min on 4 vCPUs (Intel Xeon).", "Together these used 19 vCPU-minutes."]}}